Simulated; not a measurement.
{"formula": "YbSe", "space_group": "Fm-3m", "property": "the gap, split-off energies, and Rashba and valley splittings of an insulator", "method": {"name": "a study of the band edges with spin–orbit coupling, starting from the crystal as relaxed in HSE06", "program": "dft", "settings": {"functional": "r2SCAN"}, "run_in": "r²SCAN with spin–orbit coupling", "as_run": ["The DFT code calculated the crystal again in r²SCAN with spin–orbit coupling, self-consistently and with no atom moved."], "in_general": "The DFT code finds the band edges self-consistently with spin–orbit coupling, on the ground state's structure. A Rashba or other linear coefficient is half the slope at which the spins' branches part, from where time reversal joins them. In r²SCAN, split-off energies lie typically 5% under the measurements in Carrier and Wei (arXiv:cond-mat/0403409). One giant Rashba splitting matches Sakano's photoemission (arXiv:1205.3005). The gaps are too narrow. The DFT code gives the levels and spins. Our own scripts take their differences and slopes, and take the crystal field out of a split-off energy by Hopfield's model."}, "notes": ["The DFT code calculated the crystal again in r²SCAN with spin–orbit coupling, self-consistently and with no atom moved."], "structure": {"cell": {"a": 5.962}, "sites": [["Yb", "4a", 0, 0, 0], ["Se", "4b", 0.5, 0.5, 0.5]], "relaxed_in": "HSE06", "starting_structure": "a measured one from the Crystallography Open Database"}, "values": {"band_gap_with_spin–orbit_coupling_in_r²SCAN_in_eV": 0, "split-off_energy_of_the_valence_edge_in_r²SCAN_in_eV": null, "spin_splitting_at_the_valence_edge_in_r²SCAN_in_meV": null, "linear_coefficient_of_the_valence_edge's_spin_splitting_in_r²SCAN_in_eV_Å": null, "share_of_Rashba's_pattern_in_the_valence_edge's_spins_in_r²SCAN_in_%": null, "share_of_the_valence_edge's_spins_on_one_axis_in_r²SCAN_in_%": null, "overall_share_of_the_valence_edge's_spins_on_one_axis_in_r²SCAN_in_%": null, "split-off_energy_of_the_conduction_edge_in_r²SCAN_in_eV": null, "spin_splitting_at_the_conduction_edge_in_r²SCAN_in_meV": null, "linear_coefficient_of_the_conduction_edge's_spin_splitting_in_r²SCAN_in_eV_Å": null, "share_of_Rashba's_pattern_in_the_conduction_edge's_spins_in_r²SCAN_in_%": null, "share_of_the_conduction_edge's_spins_on_one_axis_in_r²SCAN_in_%": null, "overall_share_of_the_conduction_edge's_spins_on_one_axis_in_r²SCAN_in_%": null, "valley_splitting_of_the_valence_edge_in_r²SCAN_in_meV": null}, "notes_on_the_results": {"notes": ["Band gap with the coupling: none, or under 0.05 eV, against none without it. So the crystal has no band edges to tell of in this functional."]}, "run_times": {"this_calculation": ["r²SCAN single point (2 atoms, 6×6×6 k-mesh): 1 s on 4 vCPUs (AMD EPYC).", "r²SCAN+SOC single point with band energies (2 atoms, 8×8×8 k-mesh, with a search for the band edges over many further k-points): 13 s on 4 vCPUs (AMD EPYC).", "Together these used 56 vCPU-seconds."]}}